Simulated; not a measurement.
{"material": "amorphous SiO₂/largely crystalline HfO₂ with an oxide layer of 50% Al and 50% Zr", "family": "dipole layers between amorphous silica and largely crystalline hafnia", "design": {"dopant": "Al", "codopant": "Zr", "share": 50}, "added_cations_1e14_per_cm2": {"Al": 3.63, "Zr": 3.63}, "method": "Learned potentials made this structure. NEP89 quenched the two films, and PET-MAD relaxed them, and then, with every mass set to 25 u, melted the middle of the stack at 5000 K, held it at 3200 K for 4.5 ps, cooled it to 1400 K in 9 ps and then to 100 K, and relaxed it. r²SCAN at 500 eV (PAW, Γ point, dipole correction) then relaxed it for up to 12 steps, towards 0.12 eV/Å. Atoms tagged 0 stayed where the potentials put them, and those tagged 2 moved as one body. The undoped stacks' and crystalline oxides' values were calculated beforehand in the DFT code, with the same PAW files. A threshold shift is the vacuum step of a blank, which is the same stack with a layer of HfO₂, less this stack's.", "check_against_measurements": "This method missed its check: for six elements, differences between mean shifts were 0.32 V off, where 0.25 was allowed and predicting no change gives 0.44. That supports a large change's direction, and not its size. The other quantities are unchecked. Measured with Al alone, in other stacks: +40 mV for each 10¹⁴/cm² (Suarez-Segovia et al., IEEE Electron Device Letters), and +0.12 V for 0.56 nm of its oxide (Zheng et al., IEEE Transactions on Electron Devices, 2022). No measured shift was compared for Zr.", "limits": "There is no silicon channel, gate metal or fixed charge, and the layer was put at the interface by hand. The potentials have no explicit long-range electrostatics. PET-MAD's energies favour large dipoles more than r²SCAN's do, so it probably exaggerates differences between layers. The slab's free faces can set its gap. The melt's height is fixed by an assumed volume for each oxide, which the added thickness mostly repeats.", "note": "This is one small glass. Its step scatters from glass to glass by 0.6 to 1.2 V, depending on the layer, so only the mean of many is a prediction. A state's shares are as the DFT code divides it among the atoms, and another division would give other shares.", "zero_of_the_shifts": "The blank only adds HfO₂ to HfO₂, which should shift nothing, yet its vacuum step lies 0.26 ± 0.05 V from that of the stack with no layer, for an unknown cause. So the zero of these shifts is unsure by about that much, and those from the blank were mostly more negative than the measured ones.", "threshold_shift_of_all_cells_V": {"mean": 0.092, "standard_error": 0.076, "cells": 128, "mean_from_the_stack_with_no_layer": 0.357}, "r2SCAN": {"vacuum_step_hafnia_less_silica_eV": -0.953, "slab_gap_eV": 3.876, "highest_filled_state_shares": {"O": 0.96, "Si": 0.0, "Hf": 0.04, "Zr": 0.0, "Al": 0.0}, "lowest_empty_state_shares": {"O": 0.34, "Si": 0.0, "Hf": 0.38, "Zr": 0.28, "Al": 0.0}, "threshold_shift_V": -0.618, "largest_force_left_eV_per_angstrom": 0.077, "dopants": {"Al": {"effective_coordination_number": 4.21, "oxygen_bond_angstrom": 1.782, "share_of_its_oxygens_on_Si": 0.15, "share_of_its_oxygens_on_Hf": 0.62}, "Zr": {"effective_coordination_number": 4.28, "oxygen_bond_angstrom": 2.01, "share_of_its_oxygens_on_Si": 0.25, "share_of_its_oxygens_on_Hf": 0.62}}, "Si_O_Si_bridges": 43, "oxygens_on_one_Si": 10, "O_O_bonds": 0}, "structure_from_the_learned_potentials": {"cell_angstrom": [10.5, 10.5, 29.0], "elements": "O Si Si O O Si Si O O Si O O O O O O Si Si O O O O O Si O O O O O Si O O Si Si Si O O O O O Si O Si O O Si O Si O O O O O O Si Si Si O Si O Si O O O O O Si Si Si O O O O O O O Hf O O Hf Hf O Hf O Hf O O Hf O O O Hf O O Hf O Hf O O Hf O O O O Hf O O O Hf Hf O O O Hf O Hf O Hf O O O Hf O Hf O Hf O O O Hf O O Hf O O Hf O Hf O O O Hf O O O O O O O O Zr Al O O Zr O O Zr O Zr Al O Al Al O O", "tags": "0111011010010010000011001111000001011000110100110100011000110100110110001221211212112121121222211112112222122112222121112112211212111221221121221111111111111111111111", "positions_angstrom": [[3.617, 1.126, 7.436], [0.29, 1.031, 11.706], [7.279, 0.35, 11.943], [7.931, 0.532, 10.444], [2.63, 7.328, 5.61], [6.942, 5.869, 11.729], [3.21, 1.697, 11.487], [6.095, 4.151, 5.847], [7.585, 6.786, 12.861], [1.507, 3.139, 6.232], [9.418, 0.23, 6.063], [1.752, 8.259, 9.954], [2.141, 4.634, 5.993], [0.182, 6.115, 6.055], [6.203, 2.892, 10.168], [10.441, 2.784, 5.9], [6.279, 2.517, 6.037], [1.749, 6.162, 6.386], [7.219, 9.412, 6.915], [8.988, 1.961, 7.986], [6.138, 9.681, 12.159], [4.025, 8.57, 13.436], [2.459, 2.173, 5.336], [8.832, 9.543, 7.016], [4.25, 2.864, 11.883], [4.225, 8.737, 10.775], [9.456, 8.123, 14.96], [3.728, 0.357, 12.188], [9.32, 8.074, 6.62], [2.61, 7.685, 8.705], [4.846, 8.746, 6.376], [6.202, 2.205, 7.636], [6.778, 5.261, 6.837], [9.153, 5.482, 18.323], [9.443, 6.507, 6.991], [10.319, 1.392, 10.188], [6.628, 1.768, 12.375], [1.699, 2.822, 7.827], [9.465, 6.393, 8.623], [7.808, 2.2, 5.585], [0.829, 8.348, 11.289], [5.668, 6.591, 11.037], [3.26, 8.761, 6.153], [10.464, 5.023, 10.936], [5.09, 1.649, 5.32], [9.194, 1.832, 6.362], [2.998, 1.55, 9.901], [4.501, 9.435, 12.2], [9.324, 9.931, 8.515], [8.033, 5.682, 10.578], [3.969, 6.852, 9.019], [2.619, 8.9, 7.631], [6.53, 4.688, 8.337], [9.911, 7.622, 10.918], [5.862, 3.035, 11.732], [3.077, 2.262, 8.463], [6.088, 8.315, 7.282], [6.265, 6.781, 6.792], [9.538, 6.169, 10.239], [1.667, 1.956, 12.013], [3.602, 1.123, 5.805], [2.288, 4.63, 12.777], [8.343, 5.433, 6.492], [1.749, 6.509, 7.993], [1.534, 7.626, 12.512], [3.825, 8.101, 16.792], [5.746, 3.326, 8.714], [9.086, 0.866, 9.262], [5.038, 7.598, 9.979], [5.972, 8.356, 8.915], [3.092, 10.142, 5.303], [4.138, 3.494, 8.563], [8.606, 10.28, 16.13], [0.28, 7.929, 21.674], [0.329, 9.68, 23.629], [9.189, 2.745, 16.292], [1.695, 9.679, 22.154], [1.526, 6.16, 19.935], [9.749, 9.022, 18.193], [6.944, 2.672, 22.172], [5.801, 7.823, 19.551], [5.532, 0.927, 21.684], [8.035, 2.718, 17.992], [3.842, 1.155, 15.911], [9.535, 4.423, 23.264], [1.792, 3.356, 15.058], [8.387, 9.676, 23.694], [1.835, 4.366, 18.961], [10.127, 4.571, 14.25], [8.055, 4.422, 21.886], [6.573, 6.134, 20.164], [6.944, 6.173, 22.172], [3.13, 9.677, 23.688], [8.389, 6.176, 23.694], [1.694, 2.678, 22.151], [6.76, 9.756, 19.964], [8.002, 9.931, 18.005], [1.3, 2.638, 17.551], [7.753, 4.677, 18.449], [6.947, 9.674, 22.168], [9.264, 6.68, 19.367], [4.553, 3.785, 14.711], [5.574, 2.672, 23.644], [5.528, 4.422, 21.686], [1.693, 6.179, 22.154], [2.81, 7.929, 21.87], [1.442, 9.696, 19.9], [8.058, 7.924, 21.88], [9.534, 7.925, 23.264], [5.683, 4.608, 19.11], [10.144, 4.18, 18.516], [5.529, 7.918, 21.685], [8.388, 2.672, 23.697], [9.536, 0.926, 23.263], [5.574, 6.17, 23.645], [0.391, 7.797, 19.534], [0.278, 4.427, 21.672], [5.624, 0.967, 19.598], [9.224, 1.204, 18.822], [6.519, 8.606, 17.754], [0.331, 2.678, 23.63], [5.362, 2.436, 15.782], [6.618, 2.724, 19.903], [4.277, 4.426, 23.266], [5.573, 9.674, 23.635], [3.004, 9.349, 18.239], [1.452, 7.924, 17.757], [2.812, 0.926, 21.868], [0.393, 0.46, 15.116], [4.277, 7.925, 23.266], [5.41, 6.325, 17.973], [3.946, 8.295, 19.551], [0.694, 1.077, 19.21], [2.808, 4.431, 21.87], [0.33, 6.176, 23.63], [0.099, 9.158, 16.193], [0.283, 0.932, 21.672], [4.278, 0.925, 23.264], [1.428, 0.088, 17.482], [1.584, 2.615, 20.048], [8.06, 0.925, 21.877], [0.144, 4.297, 16.183], [3.131, 2.677, 23.681], [3.131, 6.179, 23.685], [6.407, 4.434, 12.299], [6.774, 1.044, 17.881], [9.477, 5.858, 16.781], [3.78, 4.163, 19.051], [1.666, 8.268, 15.293], [1.768, 5.351, 17.085], [0.502, 4.023, 12.592], [2.379, 6.972, 16.446], [3.937, 0.556, 18.782], [9.889, 1.888, 12.797], [8.895, 1.277, 14.696], [6.364, 7.772, 15.229], [2.992, 6.226, 14.868], [1.929, 1.546, 15.996], [0.538, 9.938, 11.749], [7.772, 8.31, 14.058], [3.034, 4.525, 14.35], [7.026, 1.783, 14.991], [2.579, 7.689, 13.87], [5.51, 7.547, 16.688], [6.023, 3.381, 17.391], [8.252, 10.326, 13.175]]}, "structure_after_r2SCAN": {"cell_angstrom": [10.5, 10.5, 29.0], "elements": "O Si Si O O Si Si O O Si O O O O O O Si Si O O O O O Si O O O O O Si O O Si Si Si O O O O O Si O Si O O Si O Si O O O O O O Si Si Si O Si O Si O O O O O Si Si Si O O O O O O O Hf O O Hf Hf O Hf O Hf O O Hf O O O Hf O O Hf O Hf O O Hf O O O O Hf O O O Hf Hf O O O Hf O Hf O Hf O O O Hf O Hf O Hf O O O Hf O O Hf O O Hf O Hf O O O Hf O O O O O O O O Zr Al O O Zr O O Zr O Zr Al O Al Al O O", "tags": "0111011010010010000011001111000001011000110100110100011000110100110110001221211212112121121222211112112222122112222121112112211212111221221121221111111111111111111111", "positions_angstrom": [[3.617, 1.126, 7.436], [0.359, 1.089, 11.655], [7.344, 0.41, 11.922], [7.992, 0.598, 10.433], [2.63, 7.328, 5.61], [7.006, 5.885, 11.714], [3.28, 1.72, 11.463], [6.095, 4.151, 5.847], [7.637, 6.82, 12.833], [1.507, 3.139, 6.232], [9.418, 0.23, 6.063], [1.762, 8.293, 9.934], [2.141, 4.634, 5.993], [0.182, 6.115, 6.055], [6.225, 2.887, 10.156], [10.441, 2.784, 5.9], [6.279, 2.517, 6.037], [1.749, 6.162, 6.386], [7.219, 9.412, 6.915], [8.988, 1.961, 7.986], [6.23, 9.718, 12.076], [4.15, 8.63, 13.411], [2.459, 2.173, 5.336], [8.832, 9.543, 7.016], [4.292, 2.902, 11.864], [4.262, 8.736, 10.772], [9.655, 8.28, 14.869], [3.814, 0.388, 12.155], [9.32, 8.074, 6.62], [2.61, 7.685, 8.705], [4.846, 8.746, 6.376], [6.202, 2.205, 7.636], [6.778, 5.261, 6.837], [9.399, 5.681, 18.201], [9.443, 6.507, 6.991], [10.396, 1.406, 10.127], [6.649, 1.795, 12.369], [1.699, 2.822, 7.827], [9.465, 6.393, 8.623], [7.808, 2.2, 5.585], [0.86, 8.398, 11.274], [5.732, 6.575, 10.989], [3.26, 8.761, 6.153], [10.624, 5.093, 10.842], [5.09, 1.649, 5.32], [9.194, 1.832, 6.362], [3.033, 1.535, 9.89], [4.6, 9.474, 12.159], [9.324, 9.931, 8.515], [8.132, 5.647, 10.607], [3.969, 6.852, 9.019], [2.619, 8.9, 7.631], [6.53, 4.688, 8.337], [9.939, 7.661, 10.924], [5.904, 3.066, 11.718], [3.077, 2.262, 8.463], [6.088, 8.315, 7.282], [6.265, 6.781, 6.792], [9.603, 6.198, 10.229], [1.743, 1.999, 11.985], [3.602, 1.123, 5.805], [2.47, 4.743, 12.675], [8.343, 5.433, 6.492], [1.749, 6.509, 7.993], [1.598, 7.69, 12.483], [4.04, 8.29, 16.674], [5.746, 3.326, 8.714], [9.129, 0.88, 9.246], [5.05, 7.586, 9.972], [5.972, 8.356, 8.915], [3.092, 10.142, 5.303], [4.138, 3.494, 8.563], [8.828, 10.456, 16.037], [0.545, 8.166, 21.557], [0.594, 9.917, 23.512], [9.44, 2.91, 16.198], [1.96, 9.915, 22.037], [1.8, 6.388, 19.834], [9.967, 9.217, 18.103], [7.208, 2.908, 22.056], [6.036, 8.053, 19.442], [5.797, 1.163, 21.567], [8.273, 2.933, 17.9], [4.075, 1.336, 15.834], [9.8, 4.659, 23.148], [2.019, 3.51, 14.976], [8.652, 9.913, 23.578], [2.092, 4.585, 18.894], [10.352, 4.679, 14.156], [8.32, 4.658, 21.769], [6.841, 6.374, 20.043], [7.208, 6.409, 22.055], [3.395, 9.913, 23.572], [8.654, 6.413, 23.577], [1.959, 2.914, 22.035], [7.006, 9.989, 19.849], [8.229, 10.142, 17.903], [1.524, 2.796, 17.452], [7.984, 4.903, 18.293], [7.212, 9.91, 22.051], [9.546, 6.863, 19.255], [4.765, 3.956, 14.619], [5.838, 2.909, 23.528], [5.793, 4.658, 21.569], [1.958, 6.415, 22.037], [3.074, 8.166, 21.753], [1.699, 9.923, 19.78], [8.323, 8.16, 21.764], [9.798, 8.161, 23.147], [5.936, 4.836, 19.014], [10.37, 4.359, 18.403], [5.794, 8.154, 21.569], [8.653, 2.908, 23.581], [9.8, 1.162, 23.146], [5.839, 6.407, 23.528], [0.644, 8.011, 19.433], [0.543, 4.664, 21.556], [5.869, 1.195, 19.483], [9.463, 1.41, 18.711], [6.748, 8.826, 17.638], [0.596, 2.914, 23.513], [5.586, 2.632, 15.711], [6.888, 2.949, 19.794], [4.542, 4.662, 23.15], [5.838, 9.911, 23.518], [3.245, 9.555, 18.124], [1.691, 8.113, 17.671], [3.077, 1.163, 21.751], [0.606, 0.618, 15.004], [4.542, 8.162, 23.15], [5.644, 6.543, 17.872], [4.178, 8.483, 19.42], [0.936, 1.302, 19.077], [3.073, 4.667, 21.754], [0.594, 6.413, 23.514], [0.299, 9.328, 16.1], [0.548, 1.168, 21.556], [4.543, 1.161, 23.148], [1.657, 0.258, 17.358], [1.836, 2.824, 19.938], [8.325, 1.161, 21.761], [0.387, 4.449, 16.101], [3.396, 2.914, 23.564], [3.396, 6.416, 23.569], [6.469, 4.454, 12.279], [7.003, 1.26, 17.764], [9.753, 6.046, 16.663], [4.031, 4.363, 18.939], [1.846, 8.41, 15.216], [2.006, 5.522, 17.02], [0.691, 4.121, 12.502], [2.598, 7.14, 16.376], [4.185, 0.752, 18.686], [9.963, 1.98, 12.712], [9.092, 1.448, 14.634], [6.56, 7.993, 15.129], [3.134, 6.343, 14.788], [2.157, 1.689, 15.887], [0.581, 9.99, 11.722], [7.981, 8.397, 13.94], [3.233, 4.659, 14.245], [7.254, 2.02, 14.909], [2.69, 7.775, 13.796], [5.729, 7.761, 16.594], [6.241, 3.588, 17.304], [8.346, 10.421, 13.134]]}, "run_times": ["melt and quench of 2 cells with the learned potential PET-MAD, 64 runs (166 atoms): 2,160 to 4,729 s each on 4 vCPUs (Intel Xeon).", "r²SCAN relaxation, 128 runs (166 atoms): 83 to 837 s each on 16 vCPUs (AMD EPYC, Intel Xeon).", "HSE06 single point, 4 runs (166 atoms): 379 to 714 s each on 16 vCPUs (AMD EPYC, Intel Xeon)."]}